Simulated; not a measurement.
{"formula": "Dy2OS2", "space_group": "P2_1/c", "property": "elastic stiffness", "method": {"name": "r²SCAN, from the stresses under strains of about 1% with the atoms relaxed, at 0 K", "program": "our DFT code", "known_error": "In our tests of r²SCAN on semiconductors and insulators without moments, the bulk modulus was typically 6% from the measured one (167 crystals), and the shear modulus 4%, mostly too high (57)."}, "notes": ["The constants are the independent ones, in Voigt's notation, with x along a and y in the plane of a and b.", "The first three moduli are a polycrystal's, as Hill's means of Reuss's and Voigt's bounds, and they give the sound speeds and the Debye temperature. The hydrostatic bulk modulus is a single crystal's, in the limit of zero pressure. The minimum conductivity is Cahill's estimate of what vibrations alone would carry in the same solid fully disordered, at high temperature, and isn't the crystal's.", "An elastically stable crystal can still have unstable vibrations.", "With 4f held in the core, any softening from those electrons' order or their response to a strain is left out. In our tests on 19 such crystals of trivalent lanthanides, eight of them elements, the bulk modulus was typically 4% from the measured one.", "The remaining notes are on the crystal's structure and ground state.", "Dy is calculated as trivalent, with its 4f electrons held in the core, so their moment and levels are left out. Its PAW file is pslibrary's, regenerated with an added f projector that was set by agreement with VASP.", "The gap in r²SCAN is usually too narrow, but the 4f levels that are left out, above all Pr's and Tb's, can really lie inside a wide gap, and make the real one narrower still."], "structure": {"cell": {"a": 8.256, "b": 6.879, "c": 6.849, "beta": 99.44}, "sites": [["Dy", "4e", 0.0763, 0.1434, 0.3218], ["Dy", "4e", 0.3613, 0.5539, 0.2497], ["O", "4e", 0.1166, 0.0871, 0.6498], ["S", "4e", 0.1801, 0.6344, 0.5754], ["S", "4e", 0.4236, 0.2229, 0.4697]], "relaxed_in": "r²SCAN", "starting_structure": "a measured one from the Crystallography Open Database"}, "values": {"bulk_modulus_GPa": 99.9, "shear_modulus_GPa": 47.8, "young_modulus_GPa": 124, "poisson_ratio": 0.29, "elastically_stable": true, "elastic_constants_GPa": {"C11": 156, "C12": 71.6, "C13": 57.8, "C22": 167, "C23": 84.1, "C33": 161, "C44": 52.8, "C55": 40.8, "C66": 60.2, "C15": -12.8, "C25": -2.2, "C35": -6.8, "C46": -1.0}, "density_g_per_cm3": 7.01, "hydrostatic_bulk_modulus_GPa": 98.7, "bulk_modulus_bounds_GPa": [98.7, 101], "shear_modulus_bounds_GPa": [46.9, 48.8], "universal_anisotropy_index": 0.23, "bulk_over_shear_modulus": 2.09, "young_moduli_along_x_y_z_GPa": [118, 110, 115], "linear_compressibilities_along_x_y_z_per_TPa": [4.15, 2.47, 3.52], "longitudinal_sound_speed_km_per_s": 4.83, "transverse_sound_speed_km_per_s": 2.61, "mean_sound_speed_km_per_s": 2.91, "debye_temperature_K": 324, "minimum_lattice_thermal_conductivity_W_per_m_K": 0.78}, "ground_state": {"method": "r²SCAN", "program": "our DFT code", "energy_above_hull_meV_per_atom": 9, "magnetic_order_without_4f_moments": "none"}, "run_times": {"this_property": ["Our DFT code, r²SCAN relaxation in a fixed cell for the elastic constants, 9 runs (20 atoms, 54 k-points): from 20 s (3 steps) to 32 s (5 steps) on 16 vCPUs (AMD EPYC), summing to 3.7 min."]}}